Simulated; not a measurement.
{"formula": "La2AgSe", "space_group": "Cmcm", "property": "optical response and colour of a metal", "method": {"name": "r²SCAN+rVV10", "program": "dft", "known_error": "In our tests on 21 metals, its reflectance near 633 nm missed the measured one by 4 percentage points in the median, but by 19 to 28 in copper, TiN and AuAl₂, and in an earlier test by 38 in VN."}, "notes": ["The spectrum is that of independent particles, without local fields or spin–orbit coupling. The free electrons' damping isn't calculated, but taken as 0.1 eV. The transitions between bands are smeared by 0.1 eV, and their lifetimes, which would smooth peaks and dips, are left out.", "A reflectance is a flat surface's at normal incidence, and the colour is that of its mirror reflection in daylight. They and ε are means over polarisations. The film is free-standing and has that mean ε, and the sunlight is AM1.5G. The sphere is far smaller than the wavelength, and a value for a range is a mean over photon energy.", "r²SCAN+rVV10 puts the filled d bands of Ag too high, so any transitions from them begin too low, in a true metal by some tenths of an eV. r²SCAN+rVV10 misplaces the f levels of La, so the transitions from or to them are unreliable.", "The lowest plasmon is taken as the first energy at which ε₁ rises through zero with an ε₂ under 2, or under 5 if that zero is sharp. The strongest peak of energy loss can lie far higher. Over 8 eV ε₁ often grazes zero, so the plasmon can be many eV wide, and another zero could have counted. Its energy hasn't been tested against measurement."], "structure": {"cell": {"a": 4.21, "b": 24.853, "c": 4.386}, "sites": [["La", "4c", 0, 0.0704, 0.25], ["La", "4c", 0, 0.3129, 0.25], ["Ag", "4c", 0, 0.4607, 0.25], ["Se", "4c", 0, 0.1917, 0.25]], "relaxed_in": "r²SCAN+rVV10", "starting_structure": "a calculated one from the Alexandria database"}, "values": {"unscreened_plasma_energy_of_free_electrons_eV": 2.91, "least_unscreened_plasma_energy_over_polarisations_eV": 1.55, "polarisation_of_plasmon_and_onset": "along c", "lowest_plasmon_eV": 11.19, "interband_onset_eV": null, "reflectance_percent": {"450 nm": 34, "550 nm": 36, "633 nm": 45, "650 nm": 48}, "permittivity_at_633_nm": {"ε1": -2.2, "ε2": 6.5}, "interband_ε2": {"0.5 eV": 67, "0.75 eV": 38, "1 eV": 24, "1.25 eV": 17, "1.5 eV": 11, "2 eV": 6.3, "3 eV": 4.9, "5 eV": 6.7}, "plasmonic_quality_−ε1/ε2_at_633_nm": 0.34, "colour_CIELAB": {"L*": 68, "a*": 4, "b*": 5, "C*": 7}, "sunlight_absorbed_by_an_opaque_piece_percent": 47, "daylight_through_a_10_nm_film_percent": 53, "width_of_hyperbolic_range_eV": 0.0, "absorption_of_a_small_sphere_in_water_um2_per_um3": {"400 to 700 nm": 32, "700 to 1350 nm": 9.2}, "mean_interband_ε2_from_800_to_2500_nm": 28}, "ground_state": {"method": "r²SCAN+rVV10", "program": "dft", "energy_above_hull_meV_per_atom": 34, "magnetic_order": "none"}, "notes_on_the_results": {"notes": ["The free electrons' plasma energy is 2.91 eV (3.2 along a, 1.5 along b and 3.6 along c). The plasmon is given for light polarised along c, where the crystal conducts best. That polarisation's ε₁ first rises through zero at 2.95 eV, but with an ε₂ of 4.4 that is too damped to count as a plasmon. With such a loss a zero counts only if its width is under a fifth of its energy, and this one's width is 1.73 eV. The lowest zero that is sharp, or has little loss, is the plasmon at 11.19 eV.", "Up to 8 eV, the mean ε₂ of the transitions between bands has a local peak of 7.0 at 5.8 eV. For light polarised along c, the ε₂ of the transitions between bands is already over 1 at 0.3 eV, the lowest energy that is looked at, so no onset is given. A clear window, in which it stays under 1 just above the plasmon, is looked for only where the plasmon lies under 5 eV.", "At 633 nm, by axis, ε is −3.3 + 6.0i along a, 0.15 + 7.0i along b and −3.4 + 6.4i along c. Depending on the polarisation, it reflects 50% along a, 36% along b and 50% along c, a contrast of 14 points.", "Between 0.5 and 5 eV, a small sphere of it in water absorbs with its most prominent peak at 2.88 eV, where its cross-section for each volume is 38 μm² per μm³ and ε is −0.30 + 4.8i for the polarisation that absorbs most. The sphere's plasmon needs ε₁ near −3.5 and a small ε₂.", "From 1.95 eV to 2.99 eV, ε₁ is negative for one polarisation and positive for another, and that is the widest of several such stretches. But to count as hyperbolic it has to be larger in size than ε₂ in both, and no such range is 0.05 eV wide. Within that stretch it comes nearest at 2.16 eV, where ε is −0.72 + 5.6i along a, 1.7 + 7.4i along b and −1.9 + 6.3i along c."]}, "run_times": {"this_property": ["r²SCAN+rVV10 single point with independent-particle optics (8 atoms, 280 k-points, 169 bands, k·p interpolation between the k-points): 3.2 min on 4 vCPUs (AMD EPYC)."]}}